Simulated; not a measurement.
{"formula": "Cu2Ga2Se3S", "space_group": "C2", "property": "lattice thermal conductivity", "of": {"temperature_K": 300}, "method": {"name": "the phonons' Boltzmann equation with three-phonon, four-phonon and isotope scattering, and wave-like tunnelling between branches, on forces from r²SCAN", "program": "The DFT code, phono3py 4.13 and FourPhonon 1.3, with our own scripts for the force constants", "known_error": "In our test of r²SCAN near 300 K on 44 crystals that are bonded in three dimensions, it lay typically 13% above single crystals' measured values and 50% above polycrystals', and one in ten was off by a factor of 2."}, "notes": ["Se and S are ordered here on sites with like surroundings, over which a real sample may mix them at random. The conductivity is the ordered model's. Scattering by disorder is left out, so the disordered alloy's may be several times lower, above all where it mixes unlike masses.", "The conductivity is a mean over directions, for the perfect lattice as it is at 0 K, whether or not that survives to this temperature.", "The force constants were fitted to the forces in 178 randomly displaced supercells, with Born charges found by perturbation theory with r²SCAN.", "The strongest bonds set the cubic forces' share, which says little of a loosely held atom.", "The carriers' medians are weighted by the heat that each mode carries, and that of the free path needn't be the product of the other two. These medians follow whichever modes still carry the heat, so more scattering can raise them.", "Branches are counted from the lowest at each wavevector.", "The phonons' mesh has 1,210 wavevectors, and a listed mode's share of the heat is that of all its equivalent wavevectors together. The modes nearest Γ also stand for the longer waves that the mesh misses, so their shares, and those of the lowest frequencies, depend on the mesh.", "Tunnelling between branches is in the conductivity, and is left out of the shares of the heat and of the medians.", "The grains' walls are taken to scatter every phonon. The values by axis within one grain have the bulk crystal's tunnelling.", "An element's sites are numbered in the order in which the structure lists them.", "Wavevectors q are in the reciprocal axes of the conventional cell.", "The remaining notes are on the crystal's structure and ground state.", "r²SCAN puts Cu's and Ag's filled d levels too high, so such a compound's gap is typically 0.6 to 1.1 eV too narrow, and can close."], "structure": {"cell": {"a": 12.236, "b": 5.542, "c": 5.526, "beta": 116.53}, "sites": [["Cu", "4c", 0.1177, 0, 0.8518], ["Ga", "4c", 0.1232, 0.4804, 0.3787], ["Se", "2a", 0, 0.7396, 0], ["Se", "4c", 0.2502, 0.735, 0.7568], ["S", "2b", 0, 0.2409, 0.5]], "relaxed_in": "r²SCAN", "starting_structure": "a calculated one from the Open Quantum Materials Database"}, "values": {"conductivity_W_per_m_K": 7.0, "conductivity_by_axis_W_per_m_K": {"a": 7.3, "b": 6.9, "c": 6.7}, "isotopically_pure_conductivity_W_per_m_K": 7.0, "conductivity_in_100_nm_grains_W_per_m_K": 3.0, "conductivity_by_axis_within_one_100_nm_grain_W_per_m_K": {"a": 3.0, "b": 3.0, "c": 2.8}, "frequency_below_which_heat_is_carried_in_100_nm_grains_cm-1": {"50%": 50, "90%": 96}, "percent_of_heat_by_the_lowest_three_branches_in_100_nm_grains": 77, "lattice_thermal_diffusivity_mm2_per_s": 3.8, "isochoric_heat_capacity_MJ_per_m3_K": 1.85, "heat_carriers": {"median_free_path_nm": 180, "median_speed_km_per_s": 2.5, "median_lifetime_ps": 55, "percent_of_heat_capacity_that_carries_half_the_heat": 0.34}, "frequency_below_which_heat_is_carried_cm-1": {"50%": 30, "90%": 68}, "percent_of_heat_by_frequency_cm-1": {"0 to 20": 22, "20 to 30": 28, "30 to 40": 11, "40 to 50": 15, "50 to 60": 12, "60 to 70": 3, "70 to 80": 3, "80 to 90": 2, "90 to 100": 1, "over 100": 4}, "percent_of_heat_by_branch": {"1": 38, "2": 28, "3": 24, "4": 1, "5": 2, "6": 1, "7 to 24": 6}, "modes_that_carry_the_most_heat": [{"branch": 3, "at": "q = (0, 1/11, 0)", "equivalent_wavevectors": 2, "frequency_cm-1": 24, "speed_km_per_s": 4.3, "lifetime_ps": 180, "percent_of_heat": 3.6}, {"branch": 3, "at": "q = (1/5, 0, 0)", "equivalent_wavevectors": 2, "frequency_cm-1": 27, "speed_km_per_s": 4.3, "lifetime_ps": 180, "percent_of_heat": 3.5}, {"branch": 1, "at": "q = (0, 0, 1/11)", "equivalent_wavevectors": 2, "frequency_cm-1": 14, "speed_km_per_s": 2.6, "lifetime_ps": 430, "percent_of_heat": 3.1}, {"branch": 3, "at": "q = (1/5, 0, −1/11)", "equivalent_wavevectors": 2, "frequency_cm-1": 30, "speed_km_per_s": 4.5, "lifetime_ps": 130, "percent_of_heat": 3.0}, {"branch": 3, "at": "q = (0, 0, 1/11)", "equivalent_wavevectors": 2, "frequency_cm-1": 28, "speed_km_per_s": 4.5, "lifetime_ps": 120, "percent_of_heat": 2.7}, {"branch": 1, "at": "q = (0, 1/11, 0)", "equivalent_wavevectors": 2, "frequency_cm-1": 15, "speed_km_per_s": 2.7, "lifetime_ps": 320, "percent_of_heat": 2.4}, {"branch": 2, "at": "q = (0, 1/11, 0)", "equivalent_wavevectors": 2, "frequency_cm-1": 16, "speed_km_per_s": 2.8, "lifetime_ps": 280, "percent_of_heat": 2.3}, {"branch": 1, "at": "q = (1/5, 1/11, 0)", "equivalent_wavevectors": 4, "frequency_cm-1": 16, "speed_km_per_s": 2.0, "lifetime_ps": 310, "percent_of_heat": 2.2}], "heat_capacity_weighted_anharmonic_linewidth_percent_of_frequency": 2.1, "cubic_forces_at_classical_thermal_displacements_percent_of_harmonic": 21, "four_phonon_percent_of_heat_carrying_phonons_scattering": 13, "tunnelling_percent_of_conductivity": 1}, "ground_state": {"method": "r²SCAN", "program": "dft", "energy_above_hull_meV_per_atom": 4, "magnetic_order": "none"}, "notes_on_the_results": {"notes": ["The conductivity would be 15% higher without four-phonon scattering, and 1% lower in the relaxation-time approximation.", "Our own correction for the longest sound waves, which phono3py's mesh samples poorly, gives 18% of the conductivity.", "Tunnelling isn't calculated again for the mean values without four-phonon scattering, with one isotope of each element and in grains, but is held at 0.10 W/(m K).", "By the fitted force constants, the lowest optical mode at Γ is 67 cm⁻¹, with 59% of its kinetic energy on Cu and 29% on Se (19% on Se2); and the lowest mode of the waves that double the cell, at q = (1/2, 1/2, 1/2), is 56 cm⁻¹, with 45% of its kinetic energy on Cu, 42% on Se (34% on Se2) and 12% on Ga.", "A separate calculation of its harmonic spectrum, by frozen waves, found no imaginary mode at its own wavevectors."]}, "run_times": {"this_property": ["Drawing of randomly displaced supercells: 2 s on 4 vCPUs (AMD EPYC).", "r²SCAN single point, 110 runs: from 18 s (24 atoms, 9 k-points) to 52 s (40 atoms, 2×2×2 k-mesh) on 4 vCPUs (AMD EPYC), summing to 66 min.", "r²SCAN single point, 72 runs: from 11 s (40 atoms, 9 k-points) to 32 s (40 atoms, 3×3×3 k-mesh) on 16 vCPUs (AMD EPYC), summing to 20 min.", "r²SCAN DFPT permittivity and Born charges with their ground state (8 atoms, 245 k-points, further k-points of its own for the field's response): 87 s on 16 vCPUs (AMD EPYC).", "phono3py and FourPhonon, phonon Boltzmann transport with three-phonon scattering and randomly sampled four-phonon processes, after a fit of force constants to given forces (8 atoms, 1,210 three-phonon q-points): 17 min on 16 vCPUs (AMD EPYC).", "Together these used 15 vCPU-hours."]}}